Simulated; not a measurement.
{"formula": "BiSb3Se6", "space_group": "P2_1/m", "property": "dielectric response", "method": {"name": "r²SCAN perturbation theory for the field, and r²SCAN+rVV10 finite displacements for the vibrations, at 0 K", "program": "dft", "known_error": "In our tests of r²SCAN on salts of Pb or Bi, without spin–orbit coupling, the static permittivity was typically 17% from the measured one and up to 68% (12 crystals), and the electronic permittivity was typically 26% too low where it was over 10 (6 crystals)."}, "notes": ["The indices and the reflectance, at normal incidence, hold well below the gap and above the vibrations, and the polarisability is by Clausius and Mossotti's relation. A single permittivity is a mean over directions, and the single index and the reflectance follow from the mean electronic permittivity. The principal indices are listed lowest first, and the birefringence is their spread.", "Tensors have x along a and y in the plane of a and b, and a Born tensor is that of the atom at its site's listed position, with a row for each direction of the field. An element's sites are numbered in the structure's order.", "The listed frequencies are harmonic, at Γ and transverse, with each degenerate set given once. Stability away from Γ wasn't calculated.", "The remaining notes are on the crystal's structure and ground state.", "The ground state's band edges weren't searched for again with spin–orbit coupling, so its gap with that may be too wide. The ground state's two gaps alone don't show whether spin–orbit coupling has inverted the bands.", "Without spin–orbit coupling, the gap in r²SCAN+rVV10 of a compound of Pb, Bi or Po can be far wider than the real one, as it is in PbTe and Bi₂Te₃.", "With spin–orbit coupling a gap in r²SCAN+rVV10 is usually too narrow, unless the bands are inverted, so it needn't be nearer the real one than the gap without."], "caution": "Some of these results are doubtful; see the notes after them.", "values": {"static_permittivity": 78.9, "electronic_permittivity": 15.7, "ionic_permittivity": 63.2, "refractive_index": 3.96, "principal_refractive_indices": [3.457, 4.118, 4.255], "birefringence": 0.798, "reflectance_below_the_gap": 0.356, "electronic_polarisability_Å3_per_formula_unit": 56.3, "static_permittivity_tensor": [[126, 0, 8.6], [0, 79.2, 0], [8.6, 0, 31.6]], "electronic_permittivity_tensor": [[16.0, 0, 2.0], [0, 18.1, 0], [2.0, 0, 12.9]], "born_charges_e": [{"site": "Bi", "mean": 6.07, "tensor": [[7.99, 0, -0.92], [0, 6.65, 0], [0.24, 0, 3.56]]}, {"site": "Sb1", "mean": 5.14, "tensor": [[6.1, 0, 1.79], [0, 6.56, 0], [2.46, 0, 2.78]]}, {"site": "Sb2", "mean": 4.58, "tensor": [[3.97, 0, 0.42], [0, 6.03, 0], [0.19, 0, 3.73]]}, {"site": "Sb3", "mean": 3.94, "tensor": [[3.35, 0, 1.26], [0, 5.17, 0], [1.0, 0, 3.31]]}, {"site": "Se1", "mean": -2.74, "tensor": [[-3.58, 0, 0.29], [0, -3.3, 0], [-0.56, 0, -1.33]]}, {"site": "Se2", "mean": -2.85, "tensor": [[-3.34, 0, 0.72], [0, -4.06, 0], [0.02, 0, -1.16]]}, {"site": "Se3", "mean": -3.45, "tensor": [[-3.43, 0, -0.78], [0, -4.02, 0], [-0.72, 0, -2.9]]}, {"site": "Se4", "mean": -3.71, "tensor": [[-4.67, 0, -0.68], [0, -4.05, 0], [-0.88, 0, -2.41]]}, {"site": "Se5", "mean": -3.01, "tensor": [[-2.48, 0, -0.91], [0, -3.58, 0], [-1.02, 0, -2.97]]}, {"site": "Se6", "mean": -3.97, "tensor": [[-3.9, 0, -1.19], [0, -5.41, 0], [-0.73, 0, -2.61]]}], "infrared_active_frequencies_cm-1": [21, 22, 38, 42, 49, 54, 55, 72, 82, 88, 88, 97, 102, 118, 124, 129, 130, 131, 140, 143, 145, 169, 172, 183, 196, 205, 213], "permittivity_that_each_adds": [1.75, 13.7, 14.8, 1.13, 0.7, 0.01, 0.3, 4.36, 15.4, 1.14, 0.96, 2.44, 3.82, 0.86, 0.03, 0.19, 0.02, 0.48, 0.12, 0.01, 0.02, 0.09, 0.28, 0.16, 0.19, 0.18, 0.01], "other_optical_frequencies_cm-1": [26, 29, 36, 46, 49, 53, 54, 64, 74, 74, 82, 84, 93, 100, 104, 108, 120, 124, 130, 138, 138, 147, 147, 155, 162, 171, 190, 197, 198, 211], "highest_polar_longitudinal_frequency_cm-1": 215}, "structure": {"cell": {"a": 11.912, "b": 4.034, "c": 12.282, "beta": 105.68}, "sites": [["Bi", "2e", 0.1757, 0.25, 0.4963], ["Sb", "2e", 0.3521, 0.25, 0.9323], ["Sb", "2e", 0.5865, 0.25, 0.6448], ["Sb", "2e", 0.9426, 0.25, 0.1678], ["Se", "2e", 0.1313, 0.25, 0.9836], ["Se", "2e", 0.2521, 0.25, 0.2946], ["Se", "2e", 0.5859, 0.25, 0.9066], ["Se", "2e", 0.6128, 0.25, 0.4397], ["Se", "2e", 0.7589, 0.25, 0.2428], ["Se", "2e", 0.975, 0.25, 0.6204]], "relaxed_in": "r²SCAN+rVV10", "starting_structure": "a calculated one from the Alexandria database"}, "ground_state": {"method": "r²SCAN+rVV10", "program": "dft", "energy_above_hull_meV_per_atom": 23, "magnetic_order": "none"}, "notes_on_the_results": {"notes": ["The least direct gap is only 0.82 eV in r²SCAN+rVV10, whose gaps are usually too narrow, and spin–orbit coupling is left out, so the electronic permittivity and the figures that follow from it may be far off.", "Of the 63.2 that the ions add to the mean permittivity, 15.4 comes from the vibration at 82 cm⁻¹ (kinetic energy 60% Se and 37% Sb), 14.8 from that at 38 cm⁻¹ (46% Se, 35% Sb and 19% Bi) and 13.7 from that at 22 cm⁻¹ (38% Bi, 37% Se and 25% Sb). The lowest vibration that adds 0.1 or more is at 21 cm⁻¹ (49% Sb and 41% Se), and adds 1.75. The polar vibrations' mean frequency, weighted by what each adds and taken over inverse squares, is 37 cm⁻¹.", "The lowest optical vibration's kinetic energy is 49% Sb and 41% Se, and the highest one's 59% Se and 40% Sb.", "Spin–orbit coupling may invert the bands, and these values, which leave it out, could then be far off.", "The structure's symmetry forbids piezoelectricity."]}, "run_times": {"this_property": ["r²SCAN+rVV10 finite-difference Γ-point phonons with their ground state, 2 runs (20 atoms): 9.6 min (48 k-points) and 48 min (180 k-points) on 16 vCPUs (Intel Xeon).", "r²SCAN DFPT permittivity and Born charges with their ground state (20 atoms, 48 k-points, 144-point k-mesh for the density and further k-points of its own for the field's response): 22 s on one H100 GPU.", "Together these used 15 vCPU-hours and 22 s of an H100."]}}